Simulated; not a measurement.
{"formula": "HgCdTe2", "space_group": "P3m1", "property": "point defect", "of": {"defect": "Nd on Hg's site"}, "method": {"name": "r²SCAN+rVV10 supercell at one k-point, searched from several starting structures in PBEsol, corrected for its size, and set against HSE06's band edges, with the 4f electrons of Nd held in the core, as many as Nd³⁺ has", "program": "VASP 6.6.1, with our DFT code for the band edges and the permittivity, and pydefect 0.10.1 for the correction", "known_error": "This sort of defect wasn't checked systematically, but donors' levels deeper than 0.1 eV were 0.4 eV from measured ones on average, and anion vacancies' 0.6 eV; any level at which the 4f shell of Nd gains or loses an electron is missing, and so is any charge that needs one; formation energies were 0.5 eV off for Schottky and Frenkel pairs, nearly all in halides, and a like calculation of neutral oxygen vacancies was 0.8 eV off."}, "notes": ["Charges from +1 to −1 were calculated, in a supercell of 48 atoms whose images lie 11.9 Å apart. There, at one mean-value k-point, away from Γ, VASP relaxed eleven defect structures with PBEsol, and then, with r²SCAN+rVV10, the best at each charge that the defect held. A relaxation stops, often at its first step in the second functional, once it is predicted to gain under 4 meV more in the first or 8 meV in the second, and that gain is counted. One that runs out of steps may have up to 50 meV left. The size correction (after Kumagai and Oba) uses a static permittivity of 14.0 to 14.4 by axis, from our DFT code's perturbation theory with r²SCAN. That functional gives this crystal a direct gap of only 0.24 eV, so the permittivity is a rough one, from a coarse k-mesh that avoids the points of high symmetry.", "The remaining notes are on the crystal's structure and ground state.", "With spin–orbit coupling a gap in r²SCAN+rVV10 is usually too narrow, so it needn't be nearer the real one than the gap without."], "caution": "Some of these results are doubtful; see the notes after them.", "values": {"host_band_gap_eV": 0.61, "stable_charges": [1, 0], "transition_levels": [{"charges": "+1/0", "above_valence_band_eV": 0.61, "below_conduction_band_eV": 0.0, "kind": "shallow donor"}], "formation_energy_with_fermi_level_at_valence_band_top_eV": {"+1": 0.81, "0": 1.42}, "formation_energy_with_fermi_level_in_mid_gap_eV": 1.12, "growth_for_these_energies": {"favours_the_defect": "most", "chemical_potentials_from_elements_at_0_K_eV": {"Nd": -3.9, "Hg": 0.0}, "in_equilibrium_with": ["the phases into which the crystal would decompose, in its place", "elemental Hg", "solid HgTe from the Materials Project", "solid Nd₅Te₉ (structure by analogy)"]}}, "structure": {"cell": {"a": 4.606, "c": 7.556}, "sites": [["Hg", "1a", 0, 0, 0], ["Cd", "1b", "1/3", "2/3", 0.4985], ["Te", "1a", 0, 0, 0.3747], ["Te", "1b", "1/3", "2/3", 0.8731]], "relaxed_in": "r²SCAN+rVV10", "starting_structure": "a calculated one from the Open Quantum Materials Database"}, "ground_state": {"method": "r²SCAN+rVV10", "program": "our DFT code", "energy_above_hull_meV_per_atom": 9, "magnetic_order": "none"}, "notes_on_the_results": {"notes": ["Aligned by the mean electrostatic potential, HSE06's valence-band top lies 0.20 eV below r²SCAN+rVV10's, and its conduction-band bottom 0.21 eV above r²SCAN+rVV10's, whose gap is 0.20 eV with the supercell's settings. Spin–orbit coupling is left out, and may narrow that gap by up to a few tenths of an eV. Unless it is said below, a deep level stays put while those edges move, so its depth changes by that edge's shift.", "The level (+1/0) is shallow: no deeper state of its electron was found by a search that began in PBEsol, and a hydrogen-like model with a calculated band mass of 0.061 free-electron masses binds it by under 0.01 eV.", "At a charge of +1, it has 4 Te at 3.02 Å, where Hg had 4 Te at 2.83 Å.", "These energies put the crystal 9 meV per atom above its competing phases of other formulas, which is within the functional's error, so it is taken as level with them, which narrows the chemical potentials' range or fixes them.", "The 4f electrons of Nd are held in the core, so any band edge, level or trapping that they would bring is left out. At a charge of −1 the extra electrons spread widely from each of the search's usual starting structures that settled in PBEsol, whose conduction band lies too low. So four distorted starting structures were relaxed again at a k-point where that band lies 0.44 eV higher. The lowest structure that kept those electrons localised was relaxed in r²SCAN+rVV10 at the usual k-point, and kept them there too.", "With the Fermi level at the valence-band top, the formation energy is 2.88 eV at a charge of −1. By these runs that charge is never stable, and in a larger cell the defect may not keep it.", "With so narrow a gap in r²SCAN the bands are far from parabolic, so the band mass is rough, and so is a shallow level's depth. Only the nearest neighbours are listed, so longer bonds may be left out.", "Another form of this crystal is 5 meV per atom lower, so this one may be unstable to a distortion that this supercell can't hold.", "The remaining notes are on the crystal's structure and ground state.", "In r²SCAN+rVV10, a gap as narrow as this crystal's is often half the real one, or less."]}, "run_times": {"this_property": ["Our DFT code, r²SCAN single point, 2 runs (4 atoms): 4 s (75 k-points) and 8 s (320 k-points) on 4 vCPUs (AMD EPYC).", "Our DFT code, r²SCAN single point with band energies, 4 runs (4 atoms, 196 k-points): from 7 s (bands at 7 k-points) to 11 s (bands at 117 k-points) on 4 vCPUs (AMD EPYC), summing to 35 s.", "Our DFT code, HSE06 single point (4 atoms, 144 k-points): 26 s on 16 vCPUs (AMD EPYC).", "Our DFT code, HSE06 single point with band energies (4 atoms, 144 k-points, bands at 4 k-points): 45 s on 16 vCPUs (AMD EPYC).", "Our DFT code, r²SCAN DFPT permittivity and Born charges with their ground state (4 atoms, 75 k-points): 2.5 min on 4 vCPUs (AMD EPYC).", "Our DFT code, r²SCAN DFPT Γ-point phonons with their ground state (4 atoms, 75 k-points): 6.7 min on 4 vCPUs (AMD EPYC).", "pydefect, finite-size charge corrections, 11 runs: 2 to 3 s each on 4 vCPUs, summing to 23 s.", "Its runs, timed or not, include those on the perfect crystal, and any on an element, but not those behind its hull of competing phases."]}}